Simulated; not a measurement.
{"formula": "CuCrTaO6", "space_group": "P4_2nm", "property": "magnetic ground state among collinear orders", "method": {"name": "r²SCAN+U (U = 3 eV on Cu and 1 eV on Cr)", "program": "dft", "known_error": "On oxides and halides with a U in our tests, it told rightly whether a magnet has a net moment or is an antiferromagnet in 158 of 184, missed measured ordered moments by 0.3 μB on average, and gave an order to 10 of 11 that really have none. Its competing phases and elements may have used any of our builds. Put on one zero, their energies agreed within 0.13 meV per atom in nine of ten, but about one magnetic run in fifty ended in another state."}, "notes": ["The moments are spins alone, and a site's is that within a sphere whose radius is about 0.4 of its atom's shortest bond.", "A label such as O1 counts that element's sites, in the structure's order.", "The values with spin–orbit coupling rest on a further run, with no atom moved and the spins started along c. All the others leave it out.", "In our tests on ten oxides and oxychlorides of divalent Cu, the gap in r²SCAN with a U missed measured ones by 0.4 eV on average, and was from 1.0 too narrow to 0.4 too wide."], "caution": "Some of these results are doubtful; see the notes after them.", "structure": {"cell": {"a": 4.55, "c": 8.963}, "sites": [["Cu", "2a", 0, 0, 0], ["Cr", "2a", 0, 0, 0.3343], ["Ta", "2a", 0, 0, 0.6633], ["O", "4c", 0.1958, 0.1958, 0.4974], ["O", "4c", 0.1946, 0.1946, 0.1747], ["O", "4c", 0.2098, 0.2098, 0.8293]], "relaxed_in": "r²SCAN+U (U = 3 eV on Cu and 1 eV on Cr)", "starting_structure": "a calculated one from the Alexandria database"}, "values": {"magnetic_order": "ferrimagnetic", "kind_of_order_is_decided_in_this_method": true, "net_moment_μB_per_formula_unit": 0.0, "site_moments_μB": {"Cu": 0.97, "Cr": -1.65, "O1": 0.12, "O2": 0.17, "O3": 0.22}, "with_spin_orbit": {"sizes_of_spin_moments_μB": {"Cu": 0.97, "Cr": 1.65, "O": {"from": 0.12, "to": 0.22}}}, "without_it_on_the_same_k_points": {"sizes_of_spin_moments_μB": {"Cu": 0.97, "Cr": 1.65, "O": {"from": 0.12, "to": 0.22}}}, "list_of_orders": [{"order": "the ground state's order (spins opposed in all of the Cr–Cu pairs at 2.98 Å, all at 3.56 Å and all at 5.98 Å)", "energy_meV_per_magnetic_atom": -149}, {"order": "spins opposed in none of the Cr–Cu pairs at 2.98 Å, all at 3.56 Å and none at 5.98 Å", "energy_meV_per_magnetic_atom": -114}, {"order": "spins opposed in all of the Cr–Cu pairs at 2.98 Å, half at 3.56 Å and all at 5.98 Å", "energy_meV_per_magnetic_atom": -108}, {"order": "spins opposed in all of the Cr–Cu pairs at 2.98 Å, half at 3.56 Å and none at 5.98 Å", "energy_meV_per_magnetic_atom": -106}, {"order": "parallel spins", "energy_meV_per_magnetic_atom": 0}]}, "ground_state": {"method": "r²SCAN+U", "program": "dft", "energy_above_hull_meV_per_atom": 116}, "notes_on_the_results": {"notes": ["By their coarse meshes of k-points, the list's energies can be several meV off.", "Spins are opposed in all of the Cr–Cu pairs at 3.00 Å and in all at 3.54 Å.", "This is the lowest state found from 21 collinear starts. The list's distances and energies, per Cu or Cr atom, are from rougher runs with fewer k-points, on the structure relaxed from parallel spins. With the two compared states relaxed and with the full k-points, this state lies 159 meV per Cu or Cr atom below parallel spins. The list leaves out further states, from −101 up.", "The electrons with a U may settle in several states, and this is the lowest that a search found in this cell."]}}